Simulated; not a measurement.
{"formula": "HfZn2", "space_group": "Fd-3m", "property": "sound speeds, the Debye temperature, and rough estimates of the thermal conductivity", "method": {"name": "Christoffel's equation for sound, starting from the crystal as relaxed in PBE", "program": "dft", "run_in": "PBE", "by_quantity": ["Debye temperature, longitudinal speed of sound, transverse speed of sound: PBE, from the elastic constants"], "in_general": "The elastic constants, from strained cells in the ground state's own method, give the speeds and the Debye temperature. Cahill's model gives the conductivity of a glass, and Slack's formula a rough one for the crystal, with no scattering calculated and the anharmonicity guessed from Poisson's ratio. In our test on 51 measured crystals, with r²SCAN's elastic constants, Slack's was typically off by a factor of 2.6, either way. The ground state's own program gives the stresses. Our own scripts fit the elastic constants to them, and apply the published formulas."}, "structure": {"origin_choice": 2, "cell": {"a": 7.349}, "sites": [["Hf", "8a", 0.125, 0.125, 0.125], ["Zn", "16d", 0.5, 0.5, 0.5]], "relaxed_in": "PBE", "starting_structure": "a measured one from the Crystallography Open Database"}, "values": {"longitudinal_sound_speed_of_a_polycrystal_in_km/s": 4.29, "shear_sound_speed_of_a_polycrystal_in_km/s": 2.4, "Debye_mean_of_the_sound_speeds_in_km/s": 2.67, "highest_sound_speed_in_any_direction_in_km/s": 4.31, "lowest_sound_speed_in_any_direction_in_km/s": 2.36, "acoustic_impedance_of_a_polycrystal_in_MRayl": 44.4, "Debye_temperature_from_the_elastic_constants_in_K": 312, "least_lattice_thermal_conductivity_at_300_K_by_Cahill's_model_in_W/(m_K)": 0.72, "lattice_thermal_conductivity_at_300_K_by_Slack's_formula_in_W/(m_K)": null}, "notes_on_the_results": {"notes": ["Sound, from the elastic constants by the DFT code's PBE: in a polycrystal 4.29 km/s lengthwise and 2.40 in shear, from a bulk modulus of 111 GPa, a shear modulus of 59.4 GPa and a density of 10.35 g/cm³. Its acoustic impedance is 44.4 MRayl.", "The three waves' speeds in km/s are 4.26, 2.42 and 2.42 along a. Over all directions they range from 2.36 to 4.31.", "Debye temperature: 312 K, from a mean speed of 2.67 km/s, which is over the single crystal's directions and weights the slowest waves most.", "Cahill's model gives 0.72 W/(m K) at 300 K for the conductivity that its lattice would have as a glass, which is roughly the least that it could have.", "In PBE it is a metal, whose electrons carry and scatter heat, so Slack's estimate is left out."]}, "run_times": {"this_calculation": ["PBE relaxation in a fixed cell for the elastic constants, 3 runs (6 atoms, 13×13×13 k-mesh, spin-polarised): from 8 s (1 step) to 1.9 min (3 steps) on 16 vCPUs, summing to 2.8 min."]}}